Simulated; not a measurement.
{"formula": "Nd2Bi", "space_group": "I4/mmm", "property": "magnetic ground state among collinear orders", "method": {"name": "r²SCAN+rVV10", "program": "our DFT code", "known_error": "On metals with no moment on V to Ni or in an f shell in our tests, it told rightly whether a magnet has a net moment or is an antiferromagnet in 4 of 7, gave moments to 7 of 18 that have no magnetic order, and made weak magnets' moments several times too large. Its competing phases and elements may have used one too. Put on one zero, their energies agreed within 0.13 meV per atom in nine of ten, but about one magnetic run in fifty ended in another state."}, "notes": ["The moments are spins alone, and a site's is that within a sphere whose radius is about 0.4 of its atom's shortest bond.", "A label such as Nd1 counts that element's sites, in the structure's order.", "The values with spin–orbit coupling rest on a further run, with no atom moved and the spins started along c. All the others leave it out. That run, and the one without it on the same k-points, are VASP's in r²SCAN, since our DFT code can't add it with our PAW files that hold 4f electrons in the core. VASP's hold them there too.", "Nd is calculated as trivalent, with its 4f electrons held in the core, so their moment and levels are left out. Its PAW file is pslibrary's, regenerated with an added f projector that was set by agreement with VASP.", "The ground state's values with spin–orbit coupling are our DFT code's without it, plus the changes that VASP finds in r²SCAN, since our DFT code can't add it with our PAW files that hold 4f electrons in the core."], "caution": "Some of these results are doubtful; see the notes after them.", "values": {"magnetic_order_without_4f_moments": "ferromagnetic", "kind_of_order_is_decided_in_this_method": true, "net_moment_without_4f_moments_μB_per_formula_unit": 0.77, "magnetisation_without_4f_moments_T": 0.095, "site_moments_without_4f_moments_μB": {"Nd1": 0.25, "Nd2": 0.14}, "spin_polarisation_at_fermi_level_percent_without_4f_moments": -34, "with_spin_orbit": {"sizes_of_spin_moments_without_4f_moments_μB": {"Nd": {"from": 0.18, "to": 0.28}}, "net_spin_moment_without_4f_moments_μB_per_formula_unit": 0.91}, "without_it_on_the_same_k_points": {"sizes_of_spin_moments_without_4f_moments_μB": {"Nd": {"from": 0.18, "to": 0.29}}, "net_spin_moment_without_4f_moments_μB_per_formula_unit": 0.91}, "list_of_orders": [{"order": "parallel spins", "energy_meV_per_magnetic_atom": 0}, {"order": "parallel spins (0.2 μB on only half of the Nd)", "energy_meV_per_magnetic_atom": 1.9}, {"order": "spins opposed in 1/4 of the Nd1–Nd1 pairs at 3.25 Å", "energy_meV_per_magnetic_atom": 4.4}, {"order": "no moments", "energy_meV_per_magnetic_atom": 10.3}]}, "structure": {"cell": {"a": 4.59, "c": 18.043}, "sites": [["Nd", "4c", 0, 0.5, 0], ["Nd", "4e", 0, 0, 0.1797], ["Bi", "4e", 0, 0, 0.3616]], "relaxed_in": "r²SCAN+rVV10", "starting_structure": "a calculated one from the Materials Project"}, "ground_state": {"method": "r²SCAN+rVV10", "program": "our DFT code", "energy_above_hull_meV_per_atom": 0}, "notes_on_the_results": {"notes": ["By their coarse meshes of k-points, the list's energies can be several meV off.", "Its only moments lie outside the 4f shells of Nd. The real crystal's order would be set by the 4f moments, which are left out.", "The polarisation is averaged over about 0.1 eV, and is negative since it favours the minority spin.", "DFT often gives a metal weak moments, outside its 4f shells, that the real one lacks, so this one's may not be real.", "This is the lowest state found from ten collinear starts. The list's distances and energies, per Nd, are from rougher runs with fewer k-points, on the structure relaxed from parallel spins. With the two compared states relaxed and with the full k-points, the best other state lies 9.0 meV per Nd higher. An order that turns over less often, as with two layers up and two down, lies closer to parallel spins, at +5.7 meV per Nd with the full k-points, but isn't counted as the best other state."]}}